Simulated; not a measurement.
{"property": "formation energy and charge levels of a defect in a 2D semiconductor or insulator", "host": "monolayer WSe₂ (2H) under 4% biaxial tension", "formula": "WSe2", "defect": "the atoms of OH on a site of Se", "symbol": "OH_Se", "series": ["Groups on a site of Se, in monolayer WSe₂ under 4% biaxial tension, with what is put in changing", "OH_Se in monolayer WSe₂, with the biaxial strain changing"], "method": "Plane-wave PAW DFT in our DFT code, on a free-standing monolayer that repeats only in its plane, with no symmetry and no vibrations. r²SCAN+rVV10 made 87 rough relaxations in a cell of 48 sites at one k-point, from different sites, remade bonds, random moves and net spins, and from the lowest neutral shapes among 120 relaxations in a learned potential. The search had no starts from the learned potential PET-MAD. In 3,051 other cases its starts gave a neutral form over 0.1 eV (4% of a typical gap) below the other first starts' in 1.0%, and such a form of another defect in 2.4%. That test covered only neutral states. r²SCAN+rVV10 relaxed the lowest few at each charge in the main cell of 108 sites at Γ, and HSE06, which has no dispersion here, relaxed the lowest few of those, and each charge's shape at the next. r²SCAN+rVV10 also tried HSE06's lowest. rev-vdW-DF2 relaxed only r²SCAN+rVV10's lowest, or failing that HSE06's. Each of these three functionals has its own lattice, which is strained and held. Forces were brought under 0.025 eV/Å. The charges from −2 to +2 were tried. The screened hybrid is a single point on HSE06's structure. It is r²SCAN with a share of exact exchange that follows the sheet's calculated screening, from 6% at short range to 100% at long range. Spin–orbit coupling is only in the values that name it, which are single points with any moment along the normal. Each listed charge's lowest state in the main cell was tested by our DFT code's search for lower electronic states. A charged cell is corrected to a lone defect by our own form of the dielectric-slab correction (after Komsa and others, Phys. Rev. X 4, 031044), with r²SCAN+rVV10's static polarisabilities and the far atoms' potentials.", "lab_check_and_known_error": "This kind missed its lab check for levels, sites and ionisation energies, and passed it for the type of doping. The levels were measured by tunnelling in Mo and W dichalcogenides on substrates, while these sheets are free, and are themselves uncertain by 0.1 to 0.35 eV. With spin–orbit shifts added, HSE06's one-electron levels missed 21 measured depths by 0.30 eV on average (14% of the gap, against a mark of 10%), mostly by being shallower, and ordered 87% of clearly different pairs rightly. Its charge transition levels missed 12 by 0.29 eV (15%), the screened hybrid's by 0.27 (14%), and both ordered only 55% rightly. HSE06 had the measured type of doping in 24 of 26 cases, and the site, shape or spin in 10 of 14, some of them measured on thicker crystals, and two hosts' ionisation energies missed by 3% on average. Before doubtful measurements were set aside those were 25 of 29, 10 of 15 and, for three hosts, 6%. No formation energy was checked against a measurement. In r²SCAN+rVV10, and mostly in Mo and W dichalcogenides, a cell about twice as large moved formation energies and levels by 0.02 eV on average (under 1% of the mean energy or gap), though a shallow carrier's can move by 0.2. In that functional VASP repeated 49 formation energies to 0.02 eV on average (0.7% of their mean size), and 99 levels to under 0.01 eV (0.3% of the gap). In 59 cases from across this kind, a search with three times the starts found an HSE06 state that was over 0.1 eV lower (4% of a typical gap) at 10 of 195 charges, by up to 0.85 eV, though at none in a Mo or W dichalcogenide.", "definitions": "A defect counts as named while its guests stay near their sites and no other atom leaves its own by most of a bond. Other defects of the same atoms, such as swaps, weren't searched in full. Charge transition levels are thermodynamic, between the lowest shapes and spins found at each charge, and include the weakly screened energy of charging a sheet in vacuum. Of the band gaps, only the screened hybrid's and G₀W₀'s have that energy too, so a level just beyond another method's edge (a negative depth) can be inside a free sheet's gap. The screened hybrid's depths can be a few tenths of an eV too large, as its gap is mostly wider than G₀W₀'s and lacks spin–orbit coupling. A substrate or a dielectric would narrow the gap, and make donors and acceptors shallower. A carrier spreads over the cell if its mean weight on the outer half of the atoms is over 60% of that on all. A charge that is only such a carrier isn't counted, and a method that doesn't hold a charge has no value for its levels. A defect that is positive at mid-gap acts as a donor, and one that is negative as an acceptor, while a neutral one may still be a deep trap. There two charges are given where a level lies within 0.1 eV, and a neutral defect's spread carrier counts as given up. The screening length is 2π times the in-plane polarisability. One-electron levels are Kohn–Sham eigenvalues above that method's valence band, aligned by the far atoms with no charge correction. They're among the ten bands on either side of the last filled one, less those that spread over the cell. Without spin or spin–orbit coupling each holds two electrons. HSE06's solid reservoirs have r²SCAN+rVV10's cells, which are scaled to its own minimum unless they hold layers, chains or molecules. In a limit that is rich in one of the host's elements, the monolayer sets the other's, and no further compound is considered. A method in which the monolayer is unstable against its elements has no such limits. Heights count from the bent sheet, and nearest atoms are in Å from the defect's middle, with z along the normal. Moments are Hirshfeld's. A small v is a vacancy.", "notes": ["At the charge +2, r²SCAN+rVV10 didn't hold a further hole at the defect.", "At the charge -2, r²SCAN+rVV10 didn't hold a further electron at the defect.", "In the screened hybrid the charge -1 is stable over less than 0.15 eV, which is within the method's error."], "host_values": {"lattice_constants_Å": {"HSE06": [3.419], "r²SCAN+rVV10": [3.431], "rev-vdW-DF2": [3.437]}, "bonds_in_HSE06_Å": {"W–Se": [2.55]}, "band_gap_eV": {"HSE06": 1.49, "screened hybrid": 1.95, "r²SCAN+rVV10": 1.12, "rev-vdW-DF2": 1.09, "r²SCAN+rVV10 with spin–orbit coupling": 0.96}, "valence_band_from_the_vacuum_eV": {"HSE06": -5.59, "screened hybrid": -5.85, "r²SCAN+rVV10": -5.4, "rev-vdW-DF2": -5.42, "r²SCAN+rVV10 with spin–orbit coupling": -5.26}, "static_screening_length_in_r²SCAN+rVV10_Å": 47.7, "formation_energy_eV_per_formula_unit": {"HSE06": -1.8, "r²SCAN+rVV10": -1.48, "rev-vdW-DF2": -1.35}}, "formation_energy_when_neutral_eV": {"caution": "Some of these results are doubtful; see the notes after them.", "from O₂ gas, H₂ gas and solid Se (P3_121)": {"HSE06": 0.16, "r²SCAN+rVV10": -0.25, "rev-vdW-DF2": -0.25}, "on the two limits": "They are lower bounds, since a guest's own compounds with the host's elements may form first, which can raise them by several eV.", "W-rich, with O from O₂ gas and H from H₂ gas": {"HSE06": -0.74, "r²SCAN+rVV10": -0.99, "rev-vdW-DF2": -0.93}, "Se-rich, with O from O₂ gas and H from H₂ gas": {"HSE06": 0.16, "r²SCAN+rVV10": -0.25, "rev-vdW-DF2": -0.25}, "notes_on_the_results": {"caution": ["A carrier spreads over the cell, so this value depends on the cell's size. In r²SCAN+rVV10 it moves by +0.24 eV from Γ to the zone's boundary."]}}, "charge_with_the_Fermi_level_at_mid_gap": {"HSE06": "+1", "screened hybrid": "+1", "r²SCAN+rVV10": "+1", "rev-vdW-DF2": "+1"}, "charges_stable_within_the_gap": {"HSE06": [1, 0], "screened hybrid": [1, 0, -1]}, "charge_transition_levels": [{"transition": "(+1/0)", "caution": "Some of these results are doubtful; see the notes after them.", "from_the_vacuum_eV": {"HSE06": -4.58, "screened hybrid": -4.61, "r²SCAN+rVV10": -4.69, "rev-vdW-DF2": -4.71, "r²SCAN+rVV10 with spin–orbit coupling": -4.7}, "above_the_valence_band_eV": {"HSE06": 1.01, "screened hybrid": 1.24, "r²SCAN+rVV10": 0.71, "rev-vdW-DF2": 0.71, "r²SCAN+rVV10 with spin–orbit coupling": 0.56}, "below_the_conduction_band_eV": {"HSE06": 0.47, "screened hybrid": 0.72, "r²SCAN+rVV10": 0.41, "rev-vdW-DF2": 0.38, "r²SCAN+rVV10 with spin–orbit coupling": 0.4}, "notes_on_the_results": {"caution": ["A carrier spreads over the cell, so this is a shallow, band-like level whose depth is mostly set by the cell's size, above all in the screened hybrid. In r²SCAN+rVV10 it moves by +0.24 eV from Γ to the zone's boundary."]}}, {"transition": "(0/-1)", "caution": "Some of these results are doubtful; see the notes after them.", "from_the_vacuum_eV": {"HSE06": -3.88, "screened hybrid": -3.93, "r²SCAN+rVV10": -3.98, "rev-vdW-DF2": -4.14, "r²SCAN+rVV10 with spin–orbit coupling": -3.97}, "above_the_valence_band_eV": {"HSE06": 1.71, "screened hybrid": 1.91, "r²SCAN+rVV10": 1.42, "rev-vdW-DF2": 1.28, "r²SCAN+rVV10 with spin–orbit coupling": 1.29}, "below_the_conduction_band_eV": {"HSE06": -0.23, "screened hybrid": 0.04, "r²SCAN+rVV10": -0.31, "rev-vdW-DF2": -0.19, "r²SCAN+rVV10 with spin–orbit coupling": -0.33}, "notes_on_the_results": {"caution": ["A carrier spreads over the cell at one of the two charges, so this value depends on the cell's size. In r²SCAN+rVV10 it moves by -0.24 eV from Γ to the zone's boundary. In HSE06 at the charge -1 the group has parted, so this level includes breaking its bond. At the charge -1 the carrier is lower when spread over the cell in HSE06, where a higher state that holds it is counted."]}}], "agreement_of_the_methods": "HSE06, r²SCAN+rVV10 and rev-vdW-DF2 disagree on the sign of the formation energy from the elements, and span 0.41 eV, or 164% of the largest. HSE06, screened hybrid, r²SCAN+rVV10 and rev-vdW-DF2 agree on its charge at mid-gap. From the vacuum, the 4 functionals' (+1/0) levels span 0.13 eV, or 9% of HSE06's gap. From the vacuum, the 4 functionals' (0/-1) levels span 0.26 eV, or 17% of HSE06's gap.", "states": [{"charge": 1, "method": "HSE06", "net_spin_μB": 0, "structure": "One O lies 0.54 Å inwards from a site of Se, with 1 H at 0.96 Å and 3 W at 2.22 Å. One H lies 0.43 Å outwards from a site of Se, with 1 O at 0.96 Å.", "Bader_charges_e": ["O -1.26", "H +0.63"], "one_electron_levels_in_the_gap_eV": {"HSE06": [], "r²SCAN+rVV10 with spin–orbit coupling": []}, "charge_correction_eV": 0.71, "nearest_atoms": ["O 0.00 0.00 1.04", "H 0.00 0.00 2.00", "W -1.66 0.96 -0.08", "W 0.00 -1.92 -0.07", "W 1.67 0.96 -0.07", "Se 0.00 0.00 -1.74", "Se 1.68 -2.91 1.58", "Se -1.68 2.91 1.58", "Se 3.36 0.00 1.58", "Se 1.68 2.91 1.58", "Se -3.36 0.00 1.58", "Se -1.68 -2.91 1.58"]}, {"charge": 0, "method": "HSE06", "net_spin_μB": 1, "structure": "One O lies 0.55 Å inwards from a site of Se, with 1 H at 0.96 Å and 3 W at 2.22 Å. One H lies 0.41 Å outwards from a site of Se, with 1 O at 0.96 Å.", "largest_moments_μB": ["W 0.15", "W 0.15", "W 0.08", "W -0.08", "W 0.08", "W 0.07", "W 0.07"], "Bader_charges_e": ["O -1.26", "H +0.62"], "electrons_spread_over_the_cell": 1, "one_electron_levels_in_the_gap_eV": {"HSE06": [], "r²SCAN+rVV10 with spin–orbit coupling": []}, "nearest_atoms": ["O 0.00 0.00 1.02", "H 0.00 0.00 1.99", "W 1.67 0.97 -0.08", "W 0.00 -1.93 -0.08", "W -1.67 0.96 -0.08", "Se 0.00 0.00 -1.74", "Se 1.68 2.91 1.58", "Se 3.36 0.00 1.58", "Se -3.36 0.00 1.58", "Se -1.68 -2.91 1.58", "Se -1.69 2.91 1.57", "Se 1.68 -2.91 1.57"], "next_states_found": [{"higher_by_eV": {"HSE06": 0.04}, "net_spin_μB": 1, "structure": "One O lies 0.39 Å inwards and 0.38 Å sideways from a site of Se, with 1 H at 0.96 Å and 2 W at 2.15 Å. From it, that site's other neighbours are 1 W at 2.87 Å. One H lies 0.53 Å outwards and 0.67 Å sideways from a site of Se, with 1 O at 0.96 Å."}, {"higher_by_eV": {"HSE06": 0.99}, "net_spin_μB": 1, "structure": "One O lies 0.48 Å inwards and 0.64 Å sideways from a site of Se, with 2 W at 1.97 Å. From it, that site's other neighbours are 1 W at 3.13 Å. One H lies 0.37 Å inwards and 1.26 Å sideways from a site of Se, with 1 W at 1.67 Å."}]}, {"charge": -1, "method": "HSE06", "net_spin_μB": 0, "structure": "One O lies 0.43 Å inwards and 0.69 Å sideways from a site of Se, with 2 W at 1.96 Å. From it, that site's other neighbours are 1 W at 3.26 Å. One H lies 0.52 Å inwards and 1.18 Å sideways from a site of Se, with 1 W at 1.65 Å.", "Bader_charges_e": ["O -1.12", "H -0.18"], "one_electron_levels_in_the_gap_eV": {"HSE06": ["0.06: filled, 64% on W, 30% on Se, 5% on O", "0.24: filled, 62% on W, 29% on Se, 7% on O"], "r²SCAN+rVV10 with spin–orbit coupling": ["0.02 (×2): filled", "0.17 (×2): filled"]}, "charge_correction_eV": 0.69, "nearest_atoms": ["O 0.00 0.94 1.20", "H 0.00 -0.94 1.09", "W 0.00 -2.04 -0.14", "W 1.55 1.34 0.08", "W -1.56 1.35 0.07", "Se 1.68 -2.81 1.57", "Se -1.68 -2.81 1.57", "Se 0.00 0.14 -1.56", "Se -1.70 3.33 1.65", "Se 1.70 3.33 1.65", "Se 3.28 0.26 1.64", "Se -3.28 0.26 1.64", "W 0.00 4.27 -0.01", "W 3.36 -1.75 0.01", "W -3.37 -1.75 0.02", "Se 1.81 -2.81 -1.72", "Se -1.81 -2.81 -1.72"]}], "lowest_neutral_shapes_of_the_search": [{"method": "r²SCAN+rVV10, roughly, in the small cell", "above_the_lowest_eV": 0.0, "net_spin_μB": 1, "structure": "One O lies 0.55 Å inwards from a site of Se, with 1 H at 0.97 Å and 3 W at 2.24 Å. One H lies 0.41 Å outwards from a site of Se, with 1 O at 0.97 Å."}, {"method": "r²SCAN+rVV10, roughly, in the small cell", "above_the_lowest_eV": 0.06, "net_spin_μB": 1, "structure": "One O lies 0.38 Å inwards and 0.37 Å sideways from a site of Se, with 1 H at 0.97 Å and 2 W at 2.16 Å. From it, that site's other neighbours are 1 W at 2.85 Å. One H lies 0.53 Å outwards and 0.67 Å sideways from a site of Se, with 1 O at 0.97 Å."}, {"method": "r²SCAN+rVV10, roughly, in the small cell", "above_the_lowest_eV": 0.17, "net_spin_μB": 1, "structure": "One O lies 0.62 Å inwards and 0.17 Å sideways from a site of Se, with 3 W at 2.07 and 2.11 (×2) Å. One H lies 0.10 Å from the sheet's middle plane, bridging two atoms, with 2 W at 1.83 Å."}, {"method": "r²SCAN+rVV10, roughly, in the small cell", "above_the_lowest_eV": 0.19, "net_spin_μB": 1, "structure": "One O lies 0.30 Å inwards and 0.54 Å sideways from a site of Se, with 1 H at 0.97 Å and 2 W at 2.15 Å. From it, that site's other neighbours are 1 W at 3.08 Å. One H lies 0.14 Å outwards and 0.33 Å sideways from a site of Se, with 1 O at 0.97 Å."}], "run_times": ["r²SCAN+rVV10 single point in our DFT code (48 atoms): 34 s on 4 vCPUs (Intel Xeon).", "r²SCAN+rVV10 rough relaxations of the search, up to eight in turn, in our DFT code, 18 runs (49 atoms): 54 to 1,779 s each on 4 vCPUs (AMD EPYC, AMD EPYC 9755, Intel Xeon).", "relaxations with a learned potential, and not DFT (49 atoms): 9 s on one shared H100.", "r²SCAN+rVV10 single point in our DFT code, 5 runs (108 to 109 atoms): 90 to 304 s each on 16 vCPUs (AMD EPYC 9755, Intel Xeon).", "r²SCAN+rVV10 relaxation in our DFT code, 15 runs (109 atoms): 113 to 454 s each on 16 vCPUs (AMD EPYC 9755, Intel Xeon 6975P-C).", "HSE06 single point in our DFT code (108 atoms): 774 s on 16 vCPUs (Intel Xeon).", "HSE06 relaxation in our DFT code, 6 runs (109 atoms): 17 to 45 s each on one H100.", "HSE06 search for a lower electronic state in our DFT code, 4 runs (109 atoms): 67 to 150 s each on one H100.", "r²SCAN+rVV10 search for a lower electronic state in our DFT code, 3 runs (109 atoms): 990 to 1,985 s each on 16 vCPUs (AMD EPYC 9755, Intel Xeon 6975P-C).", "screened hybrid single point in our DFT code (108 atoms): 39 s on one H100.", "screened hybrid single point with a search for a lower electronic state in our DFT code, 3 runs (109 atoms): 58 to 319 s each on one H100.", "rev-vdW-DF2 single point in our DFT code (108 atoms): 129 s on 16 vCPUs (Intel Xeon).", "rev-vdW-DF2 relaxation with a search for a lower electronic state in our DFT code, 3 runs (109 atoms): 155 to 546 s each on 16 vCPUs (AMD EPYC 9755, Intel Xeon Platinum 8488C).", "r²SCAN+rVV10 spin–orbit single point in our DFT code (108 atoms): 14 s on one H100.", "r²SCAN+rVV10 spin–orbit single point with a search for a lower electronic state in our DFT code, 3 runs (109 atoms): 25 to 191 s each on one H100."]}